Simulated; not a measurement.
{"formula": "In3O3(PO4)", "space_group": "R3m", "property": "phonon spectrum", "method": {"name": "harmonic phonons by finite displacements in r²SCAN", "program": "The DFT code for the forces and phonopy 4.13 for the interpolation, with our own scripts for the force constants and sums", "known_error": "In our tests of r²SCAN on insulators without moments, the highest optical frequency at Γ, without any longitudinal shift, was typically 1.3% from the measured one (91 crystals) and the entropy at 298 K 1.2% (62), with nine in ten within about 6 and 4%, but one soft polar mode was 30% too low."}, "notes": ["The force constants are from frozen waves at 4 distinct wavevectors, on a superlattice that is at least 10 Å across. One further wave was calculated apart, and the interpolation doesn't use it.", "The LO–TO splitting is from Born charges and ε∞ found by perturbation theory with r²SCAN.", "The optical frequencies at Γ are without the shift of the longitudinal modes.", "The sums over the modes are given whether or not the crystal survives to each temperature, and leave out anharmonicity and thermal expansion.", "An instability between the calculated wavevectors could be missed, as could a weak one to a uniform strain.", "The Debye temperature is that of a Debye spectrum with the same mean frequency, and can lie far from the usual one, which rests on the sound waves.", "A negative frequency is an imaginary one.", "Wavevectors q are in the reciprocal axes of the conventional cell. After ≡ comes the shortest equivalent one.", "The remaining notes are on the crystal's structure and ground state.", "The gap in r²SCAN is typically 20 to 30% too narrow, by our tests."], "caution": "Some of these results are doubtful; see the notes after them.", "values": {"has_imaginary_modes": false, "highest_frequency_cm-1": 1106, "optical_frequencies_at_gamma_cm-1": [23, 90, 90, 119, 119, 160, 161, 167, 167, 242, 273, 273, 277, 277, 280, 392, 392, 532, 568, 568, 576, 582, 582, 672, 673, 673, 898, 1001, 1043, 1043], "highest_longitudinal_frequency_at_gamma_cm-1": 1106, "frequencies_at_zone_boundary_cm-1": {"q = (1/2, 0, 1/2)": [21, 44, 84, 98, 102, 104, 123, 131, 136, 172, 186, 195, 232, 259, 268, 276, 276, 287, 394, 394, 533, 563, 570, 573, 592, 603, 672, 674, 700, 912, 1009, 1043, 1088], "q = (0, 0, 3/2) ≡ (0, 1, 1/2)": [32, 50, 50, 88, 88, 118, 121, 121, 125, 142, 142, 228, 228, 230, 286, 286, 288, 297, 390, 390, 537, 538, 586, 586, 605, 605, 660, 660, 692, 898, 1002, 1061, 1061], "q = (0, 1/2, 1) ≡ (1/2, 1/2, 0)": [37, 78, 86, 94, 99, 110, 117, 138, 146, 150, 176, 214, 227, 257, 259, 277, 282, 294, 388, 394, 535, 550, 575, 577, 604, 607, 660, 674, 683, 904, 1007, 1054, 1073]}, "dispersion_cm-1": {"(ζ, 0, 0)": {"ζ = 0": [0, 0, 0, 23, 90, 96, 119, 134, 160, 161, 167, 202, 242, 273, 273, 277, 280, 309, 392, 392, 532, 568, 568, 576, 582, 639, 672, 673, 682, 898, 1001, 1043, 1106], "ζ = 3/4*": [-1, 54, 73, 93, 104, 117, 123, 130, 145, 153, 177, 213, 240, 249, 261, 280, 281, 292, 391, 391, 536, 549, 575, 578, 600, 610, 664, 668, 686, 904, 1009, 1054, 1073], "ζ = 3/2": [37, 78, 86, 94, 99, 110, 117, 138, 146, 150, 176, 214, 227, 257, 259, 277, 282, 294, 388, 394, 535, 550, 575, 577, 604, 607, 660, 674, 683, 904, 1007, 1054, 1073]}, "(ζ, ζ, 0)": {"ζ = 0": [0, 0, 0, 23, 90, 96, 119, 134, 160, 161, 167, 202, 242, 273, 273, 277, 280, 309, 392, 392, 532, 568, 568, 576, 582, 639, 672, 673, 682, 898, 1001, 1043, 1106], "ζ = 1/3*": [51, 64, 78, 87, 108, 111, 122, 126, 134, 150, 180, 209, 239, 256, 260, 281, 281, 299, 389, 393, 534, 554, 573, 577, 595, 619, 663, 673, 683, 903, 1004, 1050, 1084], "ζ = 1/2": [37, 78, 86, 94, 99, 110, 117, 138, 146, 150, 176, 214, 227, 257, 259, 277, 282, 294, 388, 394, 535, 550, 575, 577, 604, 607, 660, 674, 683, 904, 1007, 1054, 1073]}, "(0, 0, ζ)": {"ζ = 0": [0, 0, 0, 23, 90, 90, 119, 119, 160, 161, 167, 167, 269, 273, 273, 277, 277, 321, 392, 392, 533, 568, 568, 576, 582, 582, 673, 673, 728, 935, 1038, 1043, 1043], "ζ = 3/4*": [19, 19, 33, 98, 98, 117, 117, 146, 157, 179, 179, 222, 234, 234, 264, 278, 278, 282, 393, 393, 537, 557, 575, 575, 596, 596, 671, 671, 692, 916, 1022, 1059, 1059], "ζ = 3/2": [32, 50, 50, 88, 88, 118, 121, 121, 125, 142, 142, 228, 228, 230, 286, 286, 288, 297, 390, 390, 537, 538, 586, 586, 605, 605, 660, 660, 692, 898, 1002, 1061, 1061]}}, "density_of_states": {"bin_width_cm-1": 100, "percent_of_modes": [14, 20, 20, 7, 0, 15, 12, 0, 0, 3, 9, 0]}, "mean_frequency_cm-1": 403, "mean_frequency_by_element_cm-1": {"In": 168, "P": 626, "O": 471}, "debye_temperature_of_the_mean_frequency_K": 773, "widest_gap_cm-1": 170, "branch_groups": [{"branches": 18, "range_cm-1": [0, 321], "kinetic_energy_percent": {"In": 48, "O": 47}}, {"branches": 2, "range_cm-1": [388, 394], "kinetic_energy_percent": {"O": 98}}, {"branches": 6, "range_cm-1": [532, 639], "kinetic_energy_percent": {"O": 81, "P": 15}}, {"branches": 2, "range_cm-1": [659, 675], "kinetic_energy_percent": {"O": 94}}, {"branches": 1, "range_cm-1": [682, 728], "kinetic_energy_percent": {"O": 92}}, {"branches": 1, "range_cm-1": [898, 935], "kinetic_energy_percent": {"O": 71, "P": 29}}, {"branches": 3, "range_cm-1": [1001, 1106], "kinetic_energy_percent": {"O": 71, "P": 29}}], "zero_point_energy_meV_per_atom": 74.9, "vibrational_free_energy_meV_per_atom": {"50 K": 74, "100 K": 72, "200 K": 60, "298 K": 41, "600 K": -51, "1000 K": -227}, "vibrational_entropy_J_per_K_mol_atoms": {"50 K": 2.7, "100 K": 7.3, "200 K": 15.3, "298 K": 21.8, "600 K": 36.1, "1000 K": 47.9}, "isochoric_heat_capacity_J_per_K_mol_atoms": {"50 K": 4.4, "100 K": 8.9, "200 K": 14.5, "298 K": 17.9, "600 K": 22.4, "1000 K": 23.9}, "isochoric_specific_heat_at_298_K_J_per_g_K": 0.405, "mean_on_site_force_constant_N_per_m": {"In": 302, "P": 944, "O": 289}, "rms_displacement_along_one_axis_at_298_K_Å": null, "rms_displacement_along_one_axis_at_0_K_Å": null, "rms_displacement_by_axis_at_298_K_Å": null}, "structure": {"cell": {"a": 8.446, "c": 7.427}, "sites": [["In", "9b", 0.135, 0.865, 0], ["P", "3a", 0, 0, 0.6033], ["O", "3a", 0, 0, 0.8164], ["O", "9b", 0.2089, 0.7911, 0.772], ["O", "9b", 0.2329, 0.7671, 0.2102]], "relaxed_in": "r²SCAN", "starting_structure": "a calculated one from the Alexandria database"}, "ground_state": {"method": "r²SCAN", "program": "dft", "energy_above_hull_meV_per_atom": 70, "magnetic_order": "none"}, "notes_on_the_results": {"notes": ["No mode is imaginary at the wavevectors that were calculated. Between them the interpolation dips to 18i cm⁻¹ in a few modes, which is probably its own error. Calculated directly at q = (1/5, 0, 4/5), where it gave 18i, the lowest mode is 18 cm⁻¹. At its other dips, calculated directly, the lowest mode is 21 cm⁻¹ at q = (0, 1/4, 1/8).", "The zone's boundary is listed only where a wave doubles the cell. The softest mode there has 54% of its kinetic energy on O, 35% on In and 11% on P, and moves the atoms mostly perpendicular to c. O moves furthest.", "The displacements are unsettled and may be far off, and the sums at 50 to 200 K are less sure than the rest, since they rest on the longest waves, which the interpolation makes too soft.", "The dispersion's lines are in the reciprocal axes of the conventional cell, and run from Γ up to the wave that doubles the primitive cell. A point with * is interpolated, which is least sure for the lowest branches, and can make a real mode imaginary. At ζ = 0 the longitudinal modes have their shift for that direction. Here the interpolation may well make the lowest modes too soft."]}, "run_times": {"this_property": ["r²SCAN single point, 19 runs (11 atoms): from 20 s (128 k-points) to 36 s (120 k-points) on 4 vCPUs (Intel Xeon), summing to 10 min.", "r²SCAN single point, 84 runs: from 6 s (22 atoms, 64 k-points) to 1.8 min (88 atoms, 15 k-points) on 16 vCPUs, summing to 40 min.", "r²SCAN DFPT permittivity and Born charges with their ground state (11 atoms, 100 k-points, further k-points of its own for the field's response): 28 s on 16 vCPUs (Intel Xeon).", "phonopy, phonon spectrum and thermal properties from given force constants (11 atoms): 3 s on 4 vCPUs (AMD EPYC).", "phonopy, phonon density of states from given force constants (11 atoms): 2 s on 4 vCPUs (AMD EPYC).", "phonopy, phonon dispersion from given force constants (11 atoms): 2 s on 4 vCPUs (AMD EPYC).", "Together these used 12 vCPU-hours."]}}